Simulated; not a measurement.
{"property": "migration barrier, by several methods", "host": "HfZrO4", "host_structure": "ordered ferroelectric", "defect": "interstitial Na", "charge": 1, "unpaired_electrons": 0, "definition": "The highest point of the lowest path that was found on which the guest can travel without end in at least one direction, counted from the defect's lowest form (a form is a relaxed local minimum), at a fixed charge and spin. As for diffusion in equilibrium, the path needn't pass through that form, though a guest that starts there has to get out of it first. The guest may take a host atom's site while that atom stays beside it (within 3.3 Å for the lowest form, unless the path has a lower one, and about 4.7 Å on the way, or 0.3 Å more in the larger cell). It leaves out the energy to form the defect, and any trapping at others. That path is r²SCAN's, for travel along [1 0 0]. Only this charge was tried. It needn't be the stable one at a given Fermi level.", "in_every_method": "The structures are r²SCAN's, in fixed supercells on the host's r²SCAN lattice, and the other methods' values are at those. A method shares the doubts of those that it builds on. There is no zero-point, thermal or spin–orbit term, and the two functionals have no added dispersion term. The values are for supercells with no spin polarisation, and a state with opposite moments on two parts of the defect can be lower. A charged cell has a uniform background, and no correction, which would nearly cancel in a barrier.", "check_against_measurements": "The only measured barriers of interstitials in oxides were of H, Li and He in TiO₂, SnO₂ and In₂O₃. The methods agreed far better with each other than with those. The search can miss a lower form or path, which no later method would mend, and a measured barrier can include trapping or be along a harder direction.", "methods": [{"method": "r²SCAN", "program": "dft", "how": "Plane-wave PAW DFT, on the host's r²SCAN lattice, with the supercell fixed and all atoms free. Forms were relaxed from many starts and joined by climbing-image elastic bands, in r²SCAN at 420 eV, in 96 sites with one mean-value k-point. The search then went on from its low forms and hops in 240 sites with the Γ point. In all it took 104 relaxations and 62 bands in r²SCAN. r²SCAN's barrier is from single points on the deciding structures, at 520 eV with one mean-value k-point. Those runs were made earlier, and aren't among the times below.", "known_error": "It missed 5 measured barriers in oxides by 0.42 eV on average (at worst 1.16 too low).", "barrier_eV": 2.11}, {"method": "HSE06", "program": "dft", "how": "r²SCAN's value, plus the change from r²SCAN to HSE06 in self-consistent single points, in 96 sites at 520 eV with one mean-value k-point.", "known_error": "It missed 5 measured barriers in oxides by 0.44 eV on average (at worst 1.17 too low).", "barrier_eV": 2.01}, {"method": "RPA+ on r²SCAN's orbitals", "program": "dft", "how": "r²SCAN's value, plus the change from r²SCAN to exact exchange with random-phase correlation and a local short-range correction, evaluated once on r²SCAN's orbitals. That is for the whole cell of 96 sites at 500 eV, without the cores' correlation, at the one k-point (½, ½, 0).", "known_error": "It missed 5 measured barriers in oxides by 0.47 eV on average (at worst 1.16 too low). Another k-point moved its change by up to 0.24 eV in a test with a small gap, and by 0.03 or less in four others.", "barrier_eV": 2.16, "each_run_with_its_scf": ["45.7 minutes on 32 vCPUs, with 31 GiB", "42.7 minutes on 32 vCPUs, with 31 GiB"]}, {"method": "RPA+ on HSE06's orbitals", "program": "dft", "how": "HSE06's value, plus the change from HSE06 to exact exchange with random-phase correlation and a local short-range correction, evaluated once on HSE06's orbitals. That is for the whole cell of 96 sites at 500 eV, without the cores' correlation, at the one k-point (½, ½, 0).", "known_error": "It missed 5 measured barriers in oxides by 0.47 eV on average (at worst 1.16 too low). Other k-points moved its change by up to 0.05 eV in five hops in Si and Ge.", "barrier_eV": 2.16, "each_run_with_its_scf": ["55.0 minutes on 60 vCPUs, with 46 GiB", "53.0 minutes on 60 vCPUs, with 46 GiB"]}, {"method": "CCSD(T) embedded in RPA+", "program": "dft", "how": "The value in RPA+ on HSE06's orbitals, plus the change when coupled cluster with singles, doubles and perturbative triples replaces it for a region around the defect, in the same cell and at the same k-point. It keeps about 8 to 11 virtual natural orbitals for each occupied one, with an MP2 correction for more. The rest of the crystal stays in RPA+.", "known_error": "It missed 5 measured barriers in oxides by 0.46 eV on average (at worst 1.13 too low). A larger region or more virtual orbitals moved it by up to 0.03 eV in five simple closed-shell hops.", "why_null": "It wasn't run, since a region of whole shells, with all the nearest neighbours of the atoms that change, would have over about 48 occupied orbitals, the limit that was set for these machines' memory.", "barrier_eV": null}], "structures": {"about": "r²SCAN's places in the smaller cell, in Å, of the atoms near the change, at the minimum and then at the saddle, where like atoms are paired by nearness. The saddle needn't lie beside the minimum, so the arrows needn't show a single hop, and an atom's periodic image may be nearer to the guest than the place that is shown.", "unit_cell_ang": [[5.079, 0.0, 0.0], [0.0, 5.051, 0.0], [-0.016, 0.0, 5.266]], "supercell_ang": [[0.032, 0.0, -10.531], [0.016, -10.103, -5.266], [-10.141, 0.0, -5.266]], "atoms": ["Na 0.00 0.00 0.00 → 1.37 0.15 1.06", "O 1.03 1.29 1.23 → 0.68 1.86 1.77", "O -1.18 -1.02 -1.25 → -1.01 -0.83 -1.04", "Zr 2.32 2.61 2.15 → 2.42 2.80 2.18", "O 1.54 -1.48 0.28 → 1.75 -1.64 0.17", "O 1.55 -0.78 3.00 → 1.56 -0.79 2.92", "O -1.51 1.23 0.84 → -1.52 1.19 0.95", "Hf -0.25 0.26 2.62 → -0.43 0.32 2.74", "Hf -0.20 2.69 -0.17 → -0.21 2.60 -0.04", "O -0.91 -1.42 1.50 → -0.82 -1.41 1.59", "O 3.60 1.27 0.85 → 3.40 1.19 0.75", "O 1.04 1.48 -1.43 → 0.98 1.20 -1.01", "Zr 2.53 0.15 -0.52 → 2.66 -0.06 -0.91", "O 1.58 3.61 0.35 → 1.64 3.59 0.31", "O 1.02 1.56 3.81 → 0.86 1.28 4.17", "O -0.97 3.60 1.56 → -1.16 3.73 1.52", "Hf -0.29 -2.64 -0.23 → -0.23 -2.48 -0.18", "O -1.47 1.53 -1.77 → -1.49 1.65 -1.70", "Hf -0.23 0.20 -2.87 → -0.23 0.25 -2.69", "O 1.57 -0.80 -2.29 → 1.63 -0.83 -2.45", "O 1.55 4.27 2.99 → 1.49 4.35 2.98", "Zr -2.86 0.23 -0.56 → -2.77 0.26 -0.52", "O -1.52 1.62 3.53 → -1.61 1.72 3.64", "Zr 2.26 -2.45 2.10 → 2.30 -2.52 2.12", "O 4.02 -1.38 1.47 → 4.10 -1.45 1.47", "O 3.56 1.60 3.50 → 3.51 1.53 3.43"]}, "run_times": ["r²SCAN single point, in the DFT code, 2 runs (97 atoms): 15 to 16 s each on 16 vCPUs (AMD EPYC).", "HSE06 single point, in the DFT code, 2 runs (97 atoms): 84 to 94 s each on 16 vCPUs (AMD EPYC).", "RPA+ single point on r²SCAN's orbitals, in the DFT code, 2 runs (97 atoms): 2,565 to 2,744 s each on 32 vCPUs (AMD EPYC).", "RPA+ single point on HSE06's orbitals, in the DFT code, 2 runs (97 atoms): 3,180 to 3,301 s each on 60 vCPUs (Intel Xeon)."]}